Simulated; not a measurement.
{"property": "core-level binding energies and their shifts (XPS)", "surface": "bare Al(111)", "species": "CCTBA (dicobalt hexacarbonyl tert-butylacetylene), after a reaction on the surface. 2 of its O are each bonded to 2 Al of the surface; 2 of its Co are each bonded to 1 Al of the surface; 2 of its C are each bonded to 1 Al of the surface. It has rearranged. Within the adsorbate 1 C–C bond formed. Within the slab 6 Al–Al bonds opened.", "structure_from": "r²SCAN+rVV10 in our DFT code relaxed it, after a search with a learned potential. That search was for the whole adsorbate and met this product on the way, so other products may lie lower, and the barrier to it wasn't calculated. In that functional it lies at -1.86 eV from the clean slab and the free adsorbate.", "series": ["Core levels of the products of the adsorption of CCTBA on the close-packed faces of bare metals, changing the metal"], "slab": "The slab was cut from the bulk crystal, with 4 atomic layers. The lowest 2 are held at the bulk's places. Here its cell has 64 Al, 12 C, 2 Co, 6 O and 10 H in all, on 1.10 nm², which makes 0.91 of the added species per nm².", "definition": "A binding energy is the energy that takes one electron out of that atom's core shell, with the other electrons relaxed and the nuclei held, as in the main line of an X-ray photoelectron spectrum (XPS). It counts from the Fermi level. For a shift from a gas, the clean face's work function is added. A shift is this line less the other, so that a positive one is a higher binding energy. Its initial-state part is the change in the depth of the shell's Kohn–Sham level without a hole, and its final-state part is the rest, which is negative where the hole is better screened. Satellites, multiplets and vibrations are left out.", "method": "Plane-wave PAW DFT in VASP 6.6.1, in r²SCAN, RPBE and PBEsol, all on that one structure, with a cutoff of 450 eV, real-space projectors, Gaussian smearing of 0.15 eV, a Γ-centred 3×3 mesh, and the Coulomb kernel cut off across the vacuum. The PAW files are Al_GW, C, Co, O and H. Each energy is the difference of two self-consistent total energies, with and without the hole (ΔSCF). The hole is spherical and has no spin, and the rest of the core is frozen. The runs have no spin. The electron goes to the Fermi level. Our own classical correction, for a charge and its mirror image with the calculated dipole, takes out the repulsion of the hole's periodic images. Charges are Bader's, from critic2, and count the hole's own. They're only a rough guide to a shift, since a hole makes its atom's basin swell, and the border between two atoms of one element moves easily. So a species' gain of Bader electrons overstates what the hole draws from the slab, most of all where its atom is bonded to the surface. A bond here is a distance within about 0.4 Å of the sum of two covalent radii.", "scale": "The calculation gives only differences, so each functional is made to match one measured line of each element, which no shift depends on: Co 2p3/2 at 778.06 eV from the Fermi level in CoTe₂ (as given by Shelke et al., 2025); O 1s at 539.9 eV in H2O gas (as given by Ozaki et al., 2016); C 1s at 290.84 eV in CH4 gas (as given by Wang and Chong, 2025); Al 2p3/2 at 72.7 eV from the Fermi level in aluminium (as given by Preobrajenski et al., 2021).", "known_errors": "Our lab check was on faces of metals, clean and with atoms or small molecules. r²SCAN missed 19 measured shifts of the substrate's own top atoms by 0.07 eV on average, or 20% of their mean size (RPBE by 0.06 eV and PBEsol by 0.06 eV), and by 0.1 at most, and had the right sign in 15 of the 15 of 0.2 eV or more. It missed 34 binding energies by 0.20 eV on average, or 0.05% (RPBE by 0.26 eV and PBEsol by 0.27 eV), and by 0.7 at most. In a change of those from one species or surface to another it missed by 0.29 eV, or 23% of the changes' mean size. That met our own marks. It had no case like this one, with such a species on this sort of substrate, so these values' errors may be larger. A transition metal's own line in a compound is less sure: r²SCAN missed 6 measured shifts of Ti, Cr, Fe and Co between gases by 0.45 eV on average, or 18% (HSE06 by 0.30 eV). The scale of Co is set in a metallic crystal, and carries over to other materials less well. On such scales r²SCAN's binding energies of gases were off from measurements by -0.1 to +0.1 eV for Sn, -1.2 to -0.3 eV for Ti, -1.1 to -0.3 eV for Cr, +0.3 to +0.4 eV for Fe and +0.2 to +0.9 eV for Co (at most 0.3%), and no other element was tested. A distance between such a line and another element's has that error too, and shifts between like compounds should be surer. On the molecules by which we chose the PAW files, r²SCAN's shifts differed on average from those of all-electron PySCF, whose whole core relaxes, by 0.04 eV for Co (5%; 2 molecules; 0.17 eV in the final-state part alone), 0.03 eV for O (2%; 8 molecules; 0.05 eV in the final-state part alone), 0.05 eV for C (1%; 10 molecules; 0.03 eV in the final-state part alone) and 0.15 eV for Al (6%; 6 molecules; 0.09 eV in the final-state part alone). In tests on Al, Cu or Ru, a line moved by 0.02 eV on average and 0.07 at most with the holes twice as far apart, at the same coverage (6 holes, in PBEsol); by 0.01 eV on average and 0.02 at most with a finer k-mesh (6 holes, in PBEsol); by 0.04 eV on average and 0.14 at most with a cutoff of 600 eV and exact projectors (6 holes, in r²SCAN). At the top of a tall species the holes' distance moved one by 0.11 eV. No thicker slab of a metal was tested. No shift of a surface species from a free molecule was checked against measurements, and such a one also has the error of the face's vacuum level. The lines are for this coverage, and include the field of the species in the other cells. In three PBEsol tests outside metals, a quarter of the coverage moved a line by 0.14 to 0.37 eV, or 14 to 27% of the species' change to the vacuum level. A line also depends on its structure: bonds 0.02 Å shorter moved one molecule's Hf 4f by 0.22 eV.", "not_calculated": "The lines of 1 further sort of atom in or beside the species.", "substrate": {"about": "Its own lines are of a hole in a supercell of 64 atoms of the bulk crystal, at the slab's calculated lattice. The scales' crystals have lattices of their own, so even a pure metal's line can differ a little from the one that sets its scale.", "binding_energy_eV": {"Al 2p3/2": {"r²SCAN": 72.65, "RPBE": 72.64, "PBEsol": 72.64}}, "clean_face's_work_function_eV": {"r²SCAN": 4.07, "RPBE": 3.97, "PBEsol": 4.1}, "work_function_with_the_species_in_r²SCAN_eV": 3.99}, "lines": [{"line": "Co 2p3/2", "atom": "Co1", "which_is": "Co in C12H10Co2O6, bonded to 5 C and Co, and to Al of the surface", "atoms_like_it_with_itself": 2, "bond_lengths_ang": {"C": [1.74, 1.77, 1.97, 1.98, 1.99], "Co": [2.4], "surface Al": [2.46]}, "height_over_the_clean_face's_outermost_heavy_atom_ang": 3.7, "binding_energy_eV": {"r²SCAN": 780.13, "RPBE": 780.11, "PBEsol": 780.11}, "shifts": [{"from": "free CCTBA's Co bonded to 5 C and Co", "eV": {"r²SCAN": -2.67, "RPBE": -2.66, "PBEsol": -2.65}, "initial-state_part_in_r²SCAN_eV": -0.54, "final-state_part_in_r²SCAN_eV": -2.13}], "in_r²SCAN": {"bader_charge_without_and_with_the_hole_e": [0.36, 0.26], "species'_gain_of_bader_electrons_with_the_hole": 0.87, "correction_for_the_hole's_images_already_included_eV": 0.0}}, {"line": "O 1s", "atom": "O2", "which_is": "O in C12H10Co2O6, bonded to C, and to 2 Al of the surface", "atoms_like_it_with_itself": 2, "bond_lengths_ang": {"C": [1.39], "surface Al": [1.86, 1.97]}, "height_over_the_clean_face's_outermost_heavy_atom_ang": 1.4, "binding_energy_eV": {"r²SCAN": 532.26, "RPBE": 532.18, "PBEsol": 532.38}, "shifts": [{"from": "free CCTBA's O bonded to C", "eV": {"r²SCAN": -3.19, "RPBE": -3.17, "PBEsol": -3.06}, "initial-state_part_in_r²SCAN_eV": -0.86, "final-state_part_in_r²SCAN_eV": -2.33}], "in_r²SCAN": {"bader_charge_without_and_with_the_hole_e": [-1.5, -0.92], "species'_gain_of_bader_electrons_with_the_hole": 0.48, "range_of_the_like_atoms'_initial-state_shifts_from_this_one_eV": [0.0, 0.1], "correction_for_the_hole's_images_already_included_eV": 0.0}}, {"line": "C 1s", "atom": "C3", "which_is": "C in C12H10Co2O6, bonded to C, O and Co, and to Al of the surface", "atoms_like_it_with_itself": 2, "bond_lengths_ang": {"C": [1.36], "O": [1.4], "Co": [1.97], "surface Al": [2.12]}, "height_over_the_clean_face's_outermost_heavy_atom_ang": 2.1, "binding_energy_eV": {"r²SCAN": 284.96, "RPBE": 284.93, "PBEsol": 285.15}, "shifts": [{"from": "free CCTBA's C bonded to O and Co (the mean of 6 such atoms, at 293.23 eV in r²SCAN, which lie from 293.15 to 293.38)", "eV": {"r²SCAN": -4.2, "RPBE": -4.0, "PBEsol": -3.99}, "initial-state_part_in_r²SCAN_eV": -1.43, "final-state_part_in_r²SCAN_eV": -2.77}], "in_r²SCAN": {"bader_charge_without_and_with_the_hole_e": [0.04, -0.82], "species'_gain_of_bader_electrons_with_the_hole": 0.7, "correction_for_the_hole's_images_already_included_eV": -0.01}}, {"line": "O 1s", "atom": "O4", "which_is": "O in C12H10Co2O6, bonded to C", "atoms_like_it_with_itself": 4, "bond_lengths_ang": {"C": [1.15]}, "height_over_the_clean_face's_outermost_heavy_atom_ang": 3.8, "binding_energy_eV": {"r²SCAN": 532.94, "RPBE": 532.83, "PBEsol": 532.93}, "shifts": [{"from": "free CCTBA's O bonded to C", "eV": {"r²SCAN": -2.51, "RPBE": -2.51, "PBEsol": -2.51}, "initial-state_part_in_r²SCAN_eV": -0.55, "final-state_part_in_r²SCAN_eV": -1.96}], "in_r²SCAN": {"bader_charge_without_and_with_the_hole_e": [-1.17, -0.73], "species'_gain_of_bader_electrons_with_the_hole": 0.75, "range_of_the_like_atoms'_initial-state_shifts_from_this_one_eV": [0.0, 0.18], "correction_for_the_hole's_images_already_included_eV": -0.02}}, {"line": "C 1s", "atom": "C5", "which_is": "C in C12H10Co2O6, bonded to O and Co", "atoms_like_it_with_itself": 4, "bond_lengths_ang": {"O": [1.15], "Co": [1.77]}, "height_over_the_clean_face's_outermost_heavy_atom_ang": 3.8, "binding_energy_eV": {"r²SCAN": 286.53, "RPBE": 286.31, "PBEsol": 286.52}, "shifts": [{"from": "free CCTBA's C bonded to O and Co (the mean of 6 such atoms, at 293.23 eV in r²SCAN, which lie from 293.15 to 293.38)", "eV": {"r²SCAN": -2.63, "RPBE": -2.62, "PBEsol": -2.62}, "initial-state_part_in_r²SCAN_eV": -0.39, "final-state_part_in_r²SCAN_eV": -2.24}], "in_r²SCAN": {"bader_charge_without_and_with_the_hole_e": [0.87, 0.22], "species'_gain_of_bader_electrons_with_the_hole": 0.85, "range_of_the_like_atoms'_initial-state_shifts_from_this_one_eV": [0.0, 0.05], "correction_for_the_hole's_images_already_included_eV": -0.01}}, {"line": "C 1s", "atom": "C6", "which_is": "C in C12H10Co2O6, bonded to 2 C and 2 Co", "atoms_like_it_with_itself": 1, "bond_lengths_ang": {"C": [1.32, 1.5], "Co": [1.99, 1.99]}, "height_over_the_clean_face's_outermost_heavy_atom_ang": 4.9, "doubt": "The hole draws much of an electron from the slab, although it lies over 4 Å above the surface. That state may be weak in a spectrum, whose main line would then lie higher.", "binding_energy_eV": {"r²SCAN": 284.11, "RPBE": 284.11, "PBEsol": 284.31}, "shifts": [{"from": "free CCTBA's C bonded to 2 C and 2 Co", "eV": {"r²SCAN": -2.15, "RPBE": -2.16, "PBEsol": -2.15}, "initial-state_part_in_r²SCAN_eV": -0.27, "final-state_part_in_r²SCAN_eV": -1.88}], "in_r²SCAN": {"bader_charge_without_and_with_the_hole_e": [-0.19, -1.2], "species'_gain_of_bader_electrons_with_the_hole": 0.82, "correction_for_the_hole's_images_already_included_eV": -0.03}}, {"line": "C 1s", "atom": "C7", "which_is": "C in C12H10Co2O6, bonded to H, C and 2 Co", "atoms_like_it_with_itself": 1, "bond_lengths_ang": {"H": [1.08], "C": [1.32], "Co": [1.98, 1.98]}, "height_over_the_clean_face's_outermost_heavy_atom_ang": 5.3, "doubt": "The hole draws much of an electron from the slab, although it lies over 4 Å above the surface. That state may be weak in a spectrum, whose main line would then lie higher.", "binding_energy_eV": {"r²SCAN": 284.03, "RPBE": 284.02, "PBEsol": 284.17}, "shifts": [{"from": "free CCTBA's C bonded to H, C and 2 Co", "eV": {"r²SCAN": -2.08, "RPBE": -2.11, "PBEsol": -2.11}, "initial-state_part_in_r²SCAN_eV": -0.23, "final-state_part_in_r²SCAN_eV": -1.85}], "in_r²SCAN": {"bader_charge_without_and_with_the_hole_e": [-0.35, -1.27], "species'_gain_of_bader_electrons_with_the_hole": 0.82, "correction_for_the_hole's_images_already_included_eV": -0.04}}, {"line": "C 1s", "atom": "C8", "which_is": "C in C12H10Co2O6, bonded to 3 H and C", "atoms_like_it_with_itself": 3, "bond_lengths_ang": {"H": [1.09, 1.09, 1.09], "C": [1.54]}, "height_over_the_clean_face's_outermost_heavy_atom_ang": 6.1, "doubt": "With a hole in every cell the work function is under 2 eV, so the species probably draws too many electrons. In one such test, putting the holes twice as far apart cut those by 30%, and the line by 0.11 eV. The hole draws much of an electron from the slab, although it lies over 4 Å above the surface. That state may be weak in a spectrum, whose main line would then lie higher.", "binding_energy_eV": {"r²SCAN": 285.13, "RPBE": 285.23, "PBEsol": 285.14}, "shifts": [{"from": "free CCTBA's C bonded to 3 H and C", "eV": {"r²SCAN": -1.27, "RPBE": -1.2, "PBEsol": -1.25}, "initial-state_part_in_r²SCAN_eV": -0.19, "final-state_part_in_r²SCAN_eV": -1.08}], "in_r²SCAN": {"bader_charge_without_and_with_the_hole_e": [0.02, -1.08], "species'_gain_of_bader_electrons_with_the_hole": 0.67, "range_of_the_like_atoms'_initial-state_shifts_from_this_one_eV": [-0.08, 0.0], "correction_for_the_hole's_images_already_included_eV": -0.31}}, {"line": "Al 2p3/2", "atom": "Al9", "which_is": "surface Al bonded to 2 Al, and to 2 C and 2 Co of the species", "atoms_like_it_with_itself": 1, "bond_lengths_ang": {"Al": [2.55, 2.97], "species C": [2.12, 2.14], "species Co": [2.45, 2.46]}, "height_over_the_clean_face's_outermost_heavy_atom_ang": 1.8, "binding_energy_eV": {"r²SCAN": 72.95, "RPBE": 72.99, "PBEsol": 73.01}, "shifts": [{"from": "the substrate's own line", "eV": {"r²SCAN": 0.3, "RPBE": 0.35, "PBEsol": 0.37}, "initial-state_part_in_r²SCAN_eV": 0.14, "final-state_part_in_r²SCAN_eV": 0.16}], "in_r²SCAN": {"bader_charge_without_and_with_the_hole_e": [0.9, 0.18], "correction_for_the_hole's_images_already_included_eV": 0.0}}, {"line": "Al 2p3/2", "atom": "Al10", "which_is": "surface Al bonded to 8 Al, and to 2 O of the species", "atoms_like_it_with_itself": 1, "bond_lengths_ang": {"Al": "2.77 to 3.00", "species O": [1.93, 1.97]}, "height_over_the_clean_face's_outermost_heavy_atom_ang": 0.2, "binding_energy_eV": {"r²SCAN": 73.66, "RPBE": 73.63, "PBEsol": 73.61}, "shifts": [{"from": "the substrate's own line", "eV": {"r²SCAN": 1.01, "RPBE": 0.99, "PBEsol": 0.96}, "initial-state_part_in_r²SCAN_eV": 0.85, "final-state_part_in_r²SCAN_eV": 0.16}], "in_r²SCAN": {"bader_charge_without_and_with_the_hole_e": [1.03, 0.15], "correction_for_the_hole's_images_already_included_eV": 0.0}}, {"line": "Al 2p3/2", "atom": "Al11", "which_is": "surface Al bonded to 8 Al, and to O of the species", "atoms_like_it_with_itself": 2, "bond_lengths_ang": {"Al": "2.69 to 2.99", "species O": [1.84]}, "height_over_the_clean_face's_outermost_heavy_atom_ang": 0.0, "binding_energy_eV": {"r²SCAN": 73.09, "RPBE": 73.11, "PBEsol": 73.1}, "shifts": [{"from": "the substrate's own line", "eV": {"r²SCAN": 0.44, "RPBE": 0.46, "PBEsol": 0.46}, "initial-state_part_in_r²SCAN_eV": 0.35, "final-state_part_in_r²SCAN_eV": 0.09}], "in_r²SCAN": {"bader_charge_without_and_with_the_hole_e": [0.56, -0.74], "correction_for_the_hole's_images_already_included_eV": 0.0}}], "agreement_of_the_functionals": {"shifts_whose_sign_they_agree_on": 11, "shifts_whose_sign_they_disagree_on": 0, "their_mean_span": "0.06 eV, or 3% of the shifts' mean size"}, "clean_face's_top_atoms'_binding_energies_in_r²SCAN_eV": ["Al bonded to 9 Al, 0.0 Å deep: 72.58", "Al bonded to 12 Al, 2.3 Å deep: 72.63"], "structure": {"about": "In Å, with z along the outward normal. The atoms with lines are numbered, and the rest of the species and the slab's nearest atoms follow.", "cell_ang": [[11.281, 0.0, 0.0], [-5.641, 9.77, 0.0], [0.0, 0.0, 25.0]], "atoms": ["Co1 0.00 0.00 0.00", "O2 -1.20 -3.05 -2.30", "C3 0.03 -1.21 -1.56", "O4 -0.64 2.84 0.12", "C5 -3.38 -0.05 0.12", "C6 -0.43 -1.53 1.21", "C7 -1.05 -0.43 1.62", "C8 1.55 -2.26 2.48", "Al9 -1.58 0.13 -1.88", "Al10 0.40 -3.26 -3.43", "Al11 1.95 -0.71 -3.67", "C -0.62 -3.49 2.67", "C 0.31 -2.73 1.70", "C 0.74 -3.66 0.57", "Co -2.06 -1.23 0.10", "C -1.12 -1.92 -1.48", "O -4.26 0.68 0.26", "C -2.96 -2.70 0.34", "O -3.55 -3.68 0.39", "C 1.73 0.12 0.12", "O 2.88 0.19 0.10", "O 0.99 -1.71 -2.45", "C -0.42 1.72 -0.01", "H -0.08 -4.34 3.10", "H -1.50 -3.88 2.16", "H -0.95 -2.84 3.48", "H 1.27 -1.56 3.27", "H 2.04 -3.13 2.94", "H 2.27 -1.78 1.82", "H -0.13 -4.03 0.01", "H 1.40 -3.15 -0.13", "H 1.27 -4.52 0.97", "H -1.34 0.13 2.49", "Al -2.47 -3.29 -3.64", "Al -2.44 1.76 -3.65", "Al 3.29 1.62 -3.66", "Al 4.71 -0.82 -3.66", "Al 1.82 -5.62 -3.62", "Al 3.30 0.00 -6.00", "Al 0.43 -0.01 -5.92", "Al 0.41 1.64 -3.67", "Al 1.85 -2.43 -5.91", "Al -0.95 -2.41 -5.84", "Al -0.96 -5.78 -3.75", "Al 3.33 -3.26 -3.72", "Al 7.49 -0.77 -3.65", "Al 0.46 -4.84 -5.97"]}, "run_times": ["the ground state of a slab in VASP, in PBEsol and then RPBE and then r²SCAN (94 atoms): 1,259 s on 16 vCPUs (AMD EPYC).", "a core hole of a slab in VASP, in PBEsol and then RPBE and then r²SCAN, 11 runs (94 atoms): 789 to 1,281 s each on 16 vCPUs (AMD EPYC, Intel Xeon)."]}